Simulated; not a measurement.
{"formula": "Pd3Au2Zn2", "space_group": "R-3m", "property": "Bader charges", "method": {"name": "r²SCAN, with Bader's analysis of the density", "program": "our DFT code", "known_error": "In our tests on over 100 crystals, our DFT code's and VASP's mean charges of an element differed by 0.01 e in the median, and by about 0.3 e at most, in perchlorates, where our DFT code's match a calculation with all the electrons."}, "notes": ["A Bader charge is not an oxidation state: in a salt it's usually smaller, and in an alloy it also counts how the atoms share the space.", "Our own script averages the atoms' charges, and gives any maximum of the density on a bond between two like atoms of a non-metal or metalloid to those atoms.", "Electrons between the atoms, as in an electride, count as an atom's unless the density has a maximum there.", "The values leave out spin–orbit coupling."], "caution": "The crystal's structure or ground state is in some doubt; see the notes after the results.", "values": {"mean_charges_e": {"Pd": -0.24, "Au": -0.21, "Zn": 0.57}, "mean_basin_volumes_Å3": {"Pd": 16.0, "Au": 20.7, "Zn": 11.8}}, "structure": {"cell": {"a": 4.308, "c": 21.086}, "sites": [["Pd", "3a", 0, 0, 0], ["Pd", "6c", 0, 0, 0.2629], ["Au", "6c", 0, 0, 0.1318], ["Zn", "6c", 0, 0, 0.3866]], "relaxed_in": "r²SCAN", "starting_structure": "a calculated one from the Alexandria database"}, "ground_state": {"method": "r²SCAN", "program": "our DFT code", "energy_above_hull_meV_per_atom": 85, "magnetic_order": "none"}, "notes_on_the_results": {"notes": ["The remaining notes are on the crystal's structure and ground state.", "The crystal's relaxation moved far from the starting structure.", "The crystal's relaxation began in space group C2/m with 7 atoms in the primitive cell, and ended within 0.03 Å of the higher symmetry of space group R-3m."]}, "run_times": {"this_property": ["Our DFT code, r²SCAN single point with Bader charges (7 atoms, 800 k-points): 24 s on 16 vCPUs (Intel Xeon)."]}}